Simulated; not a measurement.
{"material": "amorphous Si₄₂Al₂₃Zr₂₃B₁₂ oxide", "nominal_atomic_percent": {"Al": 8.14, "B": 4.25, "O": 64.6, "Si": 14.87, "Zr": 8.14}, "how_its_cells_were_made": "The learned potential PET-MAD-S 1.6 cooled 6 melts of about 98 atoms (starting temperature 4000 to 4500 K) at 110 to 120 K/ps, with its pressure corrected to DFT's, to 45% of their starting temperature, and then to 300 K in a few ps. VASP, in r²SCAN+rVV10 without spin, then relaxed each glass's atoms and volume at 0 K. Springs kept the hot anions from pairing. So fast a quench leaves more disorder than a real glass has, and the composition may really crystallise or unmix.", "cell": "Number 5 of 6. One cell's values scatter about the glass's.", "atoms_in_the_cell": {"Al": 8, "B": 4, "O": 62, "Si": 14, "Zr": 8}, "structure": {"method": "A learned potential's quench, last relaxed in r²SCAN+rVV10 by our DFT code.", "cubic_cell_side_angstrom": 11.005, "positions_angstrom": {"Al": [[6.58, 0.41, 3.14], [6.99, 8.07, 4.13], [3.66, 1.98, 9.25], [9.35, 10.39, 4.29], [0.38, 0.72, 5.36], [3.1, 6.97, 6.8], [6.69, 4.79, 0.28], [1.47, 4.75, 8.05]], "B": [[1.76, 1.96, 8.07], [8.62, 2.76, 10.61], [5.44, 7.56, 5.83], [6.41, 1.51, 8.11]], "O": [[5.24, 1.84, 8.62], [4.88, 6.18, 1.67], [7.3, 8.51, 9.0], [4.03, 3.76, 2.51], [2.42, 0.91, 8.56], [10.46, 6.76, 5.8], [10.87, 4.71, 8.71], [4.08, 9.91, 1.01], [1.79, 0.02, 5.95], [6.05, 9.76, 3.78], [2.65, 8.66, 6.87], [7.77, 3.82, 10.29], [7.57, 7.12, 2.74], [7.93, 3.23, 4.46], [8.36, 0.12, 3.07], [8.93, 8.23, 7.18], [2.37, 3.2, 8.44], [6.46, 0.16, 1.37], [10.97, 6.22, 0.75], [1.75, 5.31, 2.71], [5.65, 4.67, 4.09], [2.95, 9.34, 4.37], [3.58, 2.05, 10.97], [4.26, 7.59, 10.52], [1.22, 3.81, 0.67], [4.41, 10.55, 6.02], [9.57, 3.37, 6.61], [1.75, 1.23, 2.45], [9.78, 7.52, 9.6], [1.01, 4.49, 6.24], [5.68, 10.25, 10.03], [8.55, 2.15, 0.82], [7.26, 2.48, 7.55], [0.65, 1.99, 7.24], [2.74, 6.29, 5.08], [5.73, 1.92, 3.25], [5.35, 7.27, 4.46], [6.34, 8.71, 5.97], [0.04, 10.74, 3.82], [0.25, 2.38, 4.79], [2.59, 6.01, 0.31], [2.99, 7.65, 2.41], [6.78, 4.09, 1.95], [0.85, 8.48, 10.91], [6.62, 8.72, 0.97], [5.1, 4.9, 10.52], [4.85, 6.98, 6.82], [8.76, 8.78, 4.63], [9.48, 2.46, 9.62], [6.9, 0.17, 7.99], [10.65, 0.08, 1.22], [9.61, 0.42, 5.71], [0.73, 7.81, 3.8], [1.63, 9.65, 2.14], [2.46, 6.09, 8.09], [7.86, 6.59, 5.18], [6.78, 0.48, 5.28], [7.58, 6.29, 0.29], [9.93, 5.17, 3.62], [9.25, 8.25, 1.0], [8.14, 5.96, 8.32], [8.3, 10.61, 10.14]], "Si": [[5.82, 10.18, 5.4], [9.09, 7.54, 5.75], [0.12, 3.15, 6.18], [4.27, 6.11, 0.15], [8.51, 7.5, 8.58], [7.74, 7.58, 1.18], [1.29, 5.36, 1.12], [10.49, 7.64, 0.04], [2.89, 9.89, 5.91], [7.07, 10.1, 9.22], [2.03, 8.58, 3.33], [5.63, 9.98, 0.61], [5.61, 3.48, 2.96], [0.75, 11.0, 2.34]], "Zr": [[8.16, 1.93, 5.86], [8.7, 0.23, 0.93], [8.02, 5.07, 3.69], [4.0, 5.89, 3.44], [0.68, 5.92, 4.49], [2.77, 8.48, 0.5], [9.06, 4.15, 8.51], [2.63, 2.68, 1.46]]}}, "density": {"method": "The volume that VASP's r²SCAN+rVV10 gave after the learned potential's quench.", "known_error": "It was 4% from the measured density (root mean square) in 45 oxide glasses and dense films.", "g_per_cm3": 2.96}, "thermal_conductivity": {"method": "Calculated by the harmonic theory of Allen and Feldman, in r²SCAN+rVV10 without spin, by our plane-wave PAW DFT code. That relaxed the cell's atoms again at its volume, to 0.003 eV/Å, and found its force constants by perturbation theory, at 500 eV and Γ. They were interpolated to 4×4×4 wavevectors, with the long-ranged forces of the Born charges. A mode's diffusivity sums its couplings to the others by the heat flux, and we gave that sum's delta function a Gaussian's standard deviation of 1.5 meV, which is four spacings of the lower half of the modes. The modes have Bose–Einstein statistics, and the structure is frozen at every temperature. Anharmonicity, the long free paths of sound waves, any electrons' heat and a film's interfaces are left out.", "known_error": "It usually reads low, and it failed its check on films. For about 55 bulk oxide glasses at room temperature, it gave a median 0.8 of the measured value, and 0.65 to 1.1 for eight in ten. About a quarter of those were measured as diffusivities, which we multiplied by our own heat capacities. For 19 oxide and nitride films the median was 0.8 too, but that range was 0.5 to 1.6, and it predicted the changes between one laboratory's films no better than assuming none. In–Zn and In–Ga–Zn oxides read 0.45 to 0.75, and no oxide of Hf or Zr could be checked. Other temperatures are nearly unchecked, and the cold values can be much lower still, as Si₃N₄'s was at 100 K.", "at_300_k_w_per_m_k": 0.673, "along_x_y_and_z_at_300_k_w_per_m_k": [0.799, 0.686, 0.534], "by_temperature_w_per_m_k": {"100 K": 0.349, "150 K": 0.474, "200 K": 0.561, "250 K": 0.625, "300 K": 0.673, "400 K": 0.739, "500 K": 0.781, "600 K": 0.808}}, "dielectric_response": {"method": "Perturbation theory in r²SCAN+rVV10 by our DFT code, on a shifted 2×2×2 mesh, with the ions' part from the harmonic modes at Γ. One soft mode can dominate that part in a cell.", "known_error": "These weren't themselves checked against measurements. In 356 oxide cells both constants were a median 2% above those of a method in VASP, whose static constant erred by about 25% against measured oxides. That one was 1.6 to 1.8 times too high for five of nine films with much La or Zr, and only 0.4 to 0.6 of the four highest measured constants, those of Nb₂O₅, SrTa₂O₆, LaLuO₃ and a bismuth borate.", "electronic_dielectric_constant": 2.68, "static_dielectric_constant": 6.91, "mean_born_charges_e": {"Al": 2.78, "B": 2.11, "O": -1.8, "Si": 3.28, "Zr": 4.41}}, "run_times": ["r²SCAN+rVV10 relaxation, perturbation theory with a field and Allen–Feldman sums in our DFT code (96 atoms): 415 s on 16 vCPUs (AMD EPYC)."]}